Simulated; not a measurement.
{"material": "amorphous SiO₂/largely crystalline HfO₂ with an oxide layer of 75% Yb and 25% Be", "family": "dipole layers between amorphous silica and largely crystalline hafnia", "design": {"dopant": "Be", "codopant": "Yb", "share": 75}, "added_cations_1e14_per_cm2": {"Be": 1.81, "Yb": 5.44}, "method": "Learned potentials made this structure. NEP89 quenched the two films, and PET-MAD relaxed them, and then, with every mass set to 25 u, melted the middle of the stack at 5000 K, held it at 3200 K for 4.5 ps, cooled it to 1400 K in 9 ps and then to 100 K, and relaxed it. r²SCAN in VASP at 420 eV (PAW, Γ point, dipole correction) then relaxed it for up to 12 steps, towards 0.12 eV/Å. Atoms tagged 0 stayed where the potentials put them, and those tagged 2 moved as one body. A threshold shift is the vacuum step of a blank, which is the same stack with a layer of HfO₂, less this stack's. The learned potential is poor for open 4f shells, so it melted Lu in place of Yb, and only the DFT relaxation tells the two apart. There Yb is trivalent, with its 4f electrons held in the core, so their levels are left out of the gap. Our DFT code has no PAW file of Eu, Gd or Yb with 4f in the core, so VASP calculated these cells. The undoped ones are our DFT code's.", "check_against_measurements": "This method missed its check: for six elements, differences between mean shifts were 0.32 V off, where 0.25 was allowed and predicting no change gives 0.44. That supports a large change's direction, and not its size. The other quantities are unchecked. No measured shift was compared for Be. No measured shift was compared for Yb.", "limits": "There is no silicon channel, gate metal or fixed charge, and the layer was put at the interface by hand. The potentials have no explicit long-range electrostatics. PET-MAD's energies favour large dipoles more than r²SCAN's do, so it probably exaggerates differences between layers. The slab's free faces can set its gap. The melt's height is fixed by an assumed volume for each oxide, which the added thickness mostly repeats.", "note": "This is one small glass. Its step scatters from glass to glass by 0.6 to 1.2 V, depending on the layer, so only the mean of many is a prediction. A state's shares are of its weight inside VASP's PAW spheres, and another division would give other shares.", "zero_of_the_shifts": "The blank only adds HfO₂ to HfO₂, which should shift nothing, yet its vacuum step lies 0.26 ± 0.05 V from that of the stack with no layer, for an unknown cause. So the zero of these shifts is unsure by about that much, and those from the blank were mostly more negative than the measured ones.", "threshold_shift_of_all_cells_V": {"mean": -0.31, "standard_error": 0.082, "cells": 125, "mean_from_the_stack_with_no_layer": -0.051}, "r2SCAN": {"vacuum_step_hafnia_less_silica_eV": -2.034, "slab_gap_eV": 3.839, "highest_filled_state_shares": {"Si": 0.01, "O": 0.92, "Hf": 0.0, "Yb": 0.07, "Be": 0.0}, "lowest_empty_state_shares": {"Si": 0.0, "O": 0.13, "Hf": 0.86, "Yb": 0.01, "Be": 0.0}, "threshold_shift_V": 0.429, "largest_force_left_eV_per_angstrom": 0.067, "dopants": {"Be": {"effective_coordination_number": 3.41, "oxygen_bond_angstrom": 1.615, "share_of_its_oxygens_on_Si": 0.29, "share_of_its_oxygens_on_Hf": 0.86}, "Yb": {"effective_coordination_number": 5.24, "oxygen_bond_angstrom": 2.196, "share_of_its_oxygens_on_Si": 0.46, "share_of_its_oxygens_on_Hf": 0.58}}, "Si_O_Si_bridges": 40, "oxygens_on_one_Si": 16, "O_O_bonds": 0}, "structure_from_the_learned_potentials": {"cell_angstrom": [10.5, 10.5, 29.0], "elements": "Si Si O O Si O O Si O Si Si Si O O O O Si Si O O O O Si O O O O O Si O Si O O O O O Si O Si O Si O O O O O O O O O Si O Si Si Si Si O Si O O O O O Si Si O O O O O O Si O Hf O Hf O O O O O O O O O Hf O Hf Hf O O O O O O Hf Hf O Hf Hf O O O O O O Hf Hf O Hf Hf Hf O O Hf O Hf O O Hf O Hf O O Hf Hf O Hf O O O O O O Hf O O O O Hf O Hf O O Yb O Yb O O O Be O O Yb Yb O Be Yb O O Yb O O", "tags": "0110000100011010001011010101101001010110101110000001011100011110110101012221211111212112122112121111211222211121222122222222121122211122112211111111111111111111111", "positions_angstrom": [[4.136, 7.156, 6.427], [8.04, 0.127, 12.043], [9.436, 2.835, 14.669], [8.192, 3.64, 8.745], [0.783, 10.255, 6.079], [3.46, 0.611, 9.111], [5.888, 6.121, 8.645], [2.805, 6.532, 10.843], [10.328, 5.417, 8.024], [1.398, 2.364, 6.572], [1.23, 7.497, 5.998], [2.484, 7.492, 13.843], [8.048, 9.213, 11.182], [1.045, 3.868, 6.148], [1.897, 3.639, 9.421], [9.166, 0.664, 8.944], [3.33, 0.616, 7.504], [4.938, 7.411, 9.042], [2.49, 6.906, 12.367], [4.761, 0.127, 6.964], [3.148, 10.499, 11.801], [8.087, 4.564, 13.202], [5.347, 4.935, 7.623], [4.439, 1.083, 14.345], [4.253, 4.158, 8.533], [6.746, 6.875, 13.206], [7.31, 9.97, 7.18], [1.46, 6.553, 9.92], [9.277, 8.099, 10.947], [4.71, 5.647, 6.308], [8.642, 2.134, 9.735], [0.608, 2.029, 7.953], [0.932, 1.259, 5.443], [1.451, 1.297, 10.524], [3.703, 7.352, 7.986], [3.441, 5.043, 10.905], [5.804, 9.42, 7.248], [3.86, 2.491, 10.735], [7.966, 3.453, 14.382], [8.168, 1.87, 6.798], [0.85, 2.44, 9.52], [9.794, 10.191, 6.675], [9.39, 0.189, 12.906], [7.817, 1.456, 11.003], [6.69, 10.484, 13.15], [0.265, 6.257, 5.555], [1.03, 7.616, 7.627], [5.348, 8.243, 6.18], [2.071, 10.156, 7.097], [5.714, 8.797, 8.752], [7.937, 3.423, 7.172], [9.992, 2.811, 10.292], [8.584, 0.428, 7.422], [3.111, 1.031, 10.62], [3.438, 3.816, 9.886], [8.191, 6.193, 13.101], [6.418, 3.913, 6.995], [10.377, 4.962, 6.461], [2.784, 7.264, 5.57], [4.129, 7.427, 10.44], [8.893, 6.72, 11.744], [7.534, 4.201, 15.798], [9.116, 2.667, 17.999], [0.256, 6.779, 8.792], [6.028, 1.051, 14.351], [0.154, 8.736, 11.395], [2.973, 2.084, 6.874], [9.478, 7.553, 9.403], [0.846, 8.879, 5.228], [9.17, 6.625, 14.355], [8.918, 4.305, 6.217], [0.67, 0.37, 18.931], [3.513, 0.41, 23.708], [10.132, 7.407, 22.245], [5.999, 2.158, 21.945], [8.549, 5.943, 19.631], [5.996, 5.657, 21.952], [1.233, 8.511, 13.979], [7.328, 0.511, 19.886], [9.522, 0.176, 15.87], [2.178, 3.72, 19.165], [9.909, 7.519, 20.099], [0.747, 9.156, 21.952], [6.62, 2.347, 18.192], [0.745, 5.658, 21.958], [0.844, 7.485, 18.47], [10.412, 7.477, 16.606], [2.22, 2.158, 23.337], [5.84, 0.491, 18.298], [8.761, 3.906, 23.713], [8.722, 2.163, 21.749], [4.177, 1.578, 17.917], [9.949, 0.733, 20.026], [3.475, 2.165, 21.753], [2.086, 0.332, 19.73], [10.132, 3.908, 22.242], [3.404, 2.125, 19.597], [2.441, 6.163, 17.78], [0.296, 3.62, 18.443], [8.149, 2.422, 19.684], [5.997, 9.157, 21.949], [4.669, 0.302, 20.066], [0.867, 1.514, 17.781], [3.473, 9.156, 21.756], [3.51, 3.907, 23.711], [8.719, 5.657, 21.756], [2.218, 5.656, 23.341], [3.504, 8.955, 19.597], [7.678, 6.035, 17.573], [8.624, 9.414, 19.625], [2.218, 9.156, 23.34], [0.332, 1.773, 15.632], [8.761, 0.41, 23.703], [8.76, 7.408, 23.715], [7.468, 9.156, 23.337], [7.486, 7.737, 19.39], [10.136, 0.408, 22.236], [6.32, 3.906, 23.762], [3.47, 5.657, 21.755], [7.469, 2.158, 23.333], [3.51, 7.407, 23.71], [4.885, 0.408, 22.238], [6.322, 0.41, 23.763], [1.07, 3.906, 23.769], [3.5, 5.604, 19.547], [7.467, 5.656, 23.34], [2.519, 6.309, 15.011], [6.487, 4.245, 17.584], [1.072, 0.409, 23.763], [1.07, 7.41, 23.772], [6.319, 7.408, 23.765], [5.519, 7.249, 16.04], [4.672, 7.24, 19.986], [5.048, 9.028, 17.987], [4.882, 3.907, 22.237], [8.722, 9.154, 21.754], [4.522, 3.849, 20.132], [10.155, 5.619, 18.399], [0.748, 2.159, 21.949], [4.882, 7.405, 22.239], [2.428, 2.639, 15.484], [6.804, 7.94, 17.354], [4.613, 4.831, 17.569], [9.757, 3.872, 20.189], [5.962, 8.413, 14.187], [1.487, 0.759, 14.357], [9.868, 8.691, 14.974], [6.546, 0.468, 15.804], [7.668, 9.81, 17.779], [7.269, 4.351, 19.518], [2.958, 1.44, 14.665], [7.703, 8.662, 15.614], [0.565, 4.096, 16.495], [2.73, 4.537, 16.239], [1.072, 10.248, 12.439], [6.78, 2.437, 13.999], [7.983, 10.267, 16.196], [3.534, 7.739, 16.454], [3.798, 8.359, 14.325], [10.456, 9.451, 18.519], [9.454, 5.588, 16.195], [2.39, 8.816, 17.898], [2.18, 7.324, 20.009]]}, "structure_after_r2SCAN": {"cell_angstrom": [10.5, 10.5, 29.0], "elements": "Si Si O O Si O O Si O Si Si Si O O O O Si Si O O O O Si O O O O O Si O Si O O O O O Si O Si O Si O O O O O O O O O Si O Si Si Si Si O Si O O O O O Si Si O O O O O O Si O Hf O Hf O O O O O O O O O Hf O Hf Hf O O O O O O Hf Hf O Hf Hf O O O O O O Hf Hf O Hf Hf Hf O O Hf O Hf O O Hf O Hf O O Hf Hf O Hf O O O O O O Hf O O O O Hf O Hf O O Yb O Yb O O O Be O O Yb Yb O Be Yb O O Yb O O", "tags": "0110000100011010001011010101101001010110101110000001011100011110110101012221211111212112122112121111211222211121222122222222121122211122112211111111111111111111111", "positions_angstrom": [[4.136, 7.156, 6.427], [8.066, 0.354, 12.008], [9.479, 3.34, 14.492], [8.192, 3.64, 8.745], [0.783, 10.255, 6.079], [3.46, 0.611, 9.111], [5.888, 6.121, 8.645], [2.778, 6.601, 10.84], [10.328, 5.417, 8.024], [1.398, 2.364, 6.572], [1.23, 7.497, 5.998], [2.46, 7.839, 13.72], [8.062, 9.473, 11.108], [1.045, 3.868, 6.148], [1.923, 3.708, 9.386], [9.166, 0.664, 8.944], [3.33, 0.616, 7.504], [4.938, 7.411, 9.042], [2.424, 7.07, 12.328], [4.761, 0.127, 6.964], [3.247, 10.601, 11.799], [8.142, 5.081, 13.085], [5.347, 4.935, 7.623], [4.481, 1.577, 14.216], [4.253, 4.158, 8.533], [6.769, 7.359, 13.016], [7.31, 9.97, 7.18], [1.424, 6.572, 9.941], [9.352, 8.426, 10.775], [4.71, 5.647, 6.308], [8.678, 2.202, 9.684], [0.608, 2.029, 7.953], [0.932, 1.259, 5.443], [1.545, 1.419, 10.528], [3.703, 7.352, 7.986], [3.411, 5.107, 10.933], [5.804, 9.42, 7.248], [3.931, 2.568, 10.708], [8.016, 3.977, 14.253], [8.168, 1.87, 6.798], [0.893, 2.502, 9.493], [9.794, 10.191, 6.675], [9.398, 0.297, 12.926], [7.847, 1.654, 10.988], [6.722, 10.918, 13.113], [0.265, 6.257, 5.555], [1.03, 7.616, 7.627], [5.348, 8.243, 6.18], [2.071, 10.156, 7.097], [5.714, 8.797, 8.752], [7.937, 3.423, 7.172], [10.034, 2.853, 10.256], [8.584, 0.428, 7.422], [3.205, 1.11, 10.6], [3.45, 3.891, 9.895], [8.228, 6.7, 12.988], [6.418, 3.913, 6.995], [10.377, 4.962, 6.461], [2.784, 7.264, 5.57], [4.112, 7.468, 10.429], [9.052, 7.109, 11.68], [7.597, 4.769, 15.651], [9.15, 3.369, 17.808], [0.256, 6.779, 8.792], [6.073, 1.591, 14.239], [0.21, 9.184, 11.073], [2.973, 2.084, 6.874], [9.501, 7.675, 9.307], [0.846, 8.879, 5.228], [9.121, 7.24, 14.257], [8.918, 4.305, 6.217], [0.754, 1.069, 18.73], [3.575, 1.171, 23.471], [10.195, 8.169, 22.008], [6.061, 2.92, 21.708], [8.644, 6.664, 19.408], [6.059, 6.418, 21.715], [1.215, 8.873, 13.799], [7.426, 1.229, 19.645], [9.578, 0.8, 15.729], [2.312, 4.358, 18.701], [9.988, 8.228, 19.884], [0.81, 9.917, 21.715], [6.648, 3.102, 18.057], [0.808, 6.42, 21.721], [0.918, 8.18, 18.258], [10.463, 8.153, 16.437], [2.282, 2.92, 23.1], [5.955, 1.215, 18.033], [8.824, 4.668, 23.476], [8.784, 2.924, 21.512], [4.274, 2.284, 17.657], [10.044, 1.456, 19.822], [3.537, 2.926, 21.516], [2.194, 1.058, 19.485], [10.195, 4.669, 22.004], [3.54, 2.846, 19.344], [2.491, 6.845, 17.634], [0.346, 4.272, 18.251], [8.191, 3.149, 19.485], [6.06, 9.918, 21.712], [4.761, 1.079, 19.838], [0.892, 2.183, 17.559], [3.536, 9.917, 21.519], [3.573, 4.669, 23.474], [8.782, 6.418, 21.519], [2.281, 6.418, 23.104], [3.58, 9.719, 19.342], [7.767, 6.73, 17.373], [8.71, 10.127, 19.403], [2.281, 9.918, 23.103], [0.408, 2.356, 15.448], [8.824, 1.172, 23.466], [8.822, 8.169, 23.478], [7.53, 9.917, 23.1], [7.588, 8.445, 19.183], [10.198, 1.169, 21.999], [6.382, 4.668, 23.525], [3.532, 6.418, 21.518], [7.532, 2.92, 23.096], [3.572, 8.168, 23.472], [4.948, 1.17, 22.001], [6.385, 1.171, 23.525], [1.132, 4.667, 23.531], [3.6, 6.378, 19.338], [7.53, 6.418, 23.102], [2.521, 6.76, 14.967], [6.571, 4.979, 17.412], [1.135, 1.17, 23.526], [1.132, 8.171, 23.535], [6.382, 8.169, 23.528], [5.576, 7.9, 15.896], [4.757, 7.98, 19.749], [5.156, 9.76, 17.811], [4.944, 4.669, 22.0], [8.784, 9.915, 21.517], [4.559, 4.605, 19.922], [10.262, 6.294, 18.212], [0.81, 2.921, 21.712], [4.945, 8.167, 22.002], [2.469, 3.193, 15.276], [6.863, 8.639, 17.174], [4.708, 5.589, 17.412], [9.842, 4.591, 19.979], [5.944, 8.887, 13.977], [1.527, 1.25, 14.194], [9.83, 9.331, 14.763], [6.606, 1.177, 15.752], [7.777, 10.476, 17.595], [7.354, 5.092, 19.333], [2.988, 1.962, 14.496], [7.697, 9.346, 15.423], [0.6, 4.696, 16.309], [2.772, 5.019, 16.22], [1.137, 10.54, 12.331], [6.832, 2.957, 13.829], [8.053, 10.924, 16.036], [3.57, 8.281, 16.275], [3.786, 8.729, 14.113], [10.563, 10.138, 18.354], [9.551, 6.232, 16.044], [2.488, 9.497, 17.651], [2.271, 8.12, 19.801]]}, "run_times": ["melt and quench of 2 cells with the learned potential PET-MAD, 64 runs (163 atoms): 3,358 to 9,322 s each on 4 vCPUs (AMD EPYC).", "r²SCAN relaxation in VASP, 128 runs (163 atoms): 1,114 to 22,033 s each on 16 vCPUs (AMD EPYC, Intel Xeon).", "HSE06 single point in VASP, 4 runs (163 atoms): 1,211 to 2,397 s each on 16 vCPUs (AMD EPYC, Intel Xeon)."]}